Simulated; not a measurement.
{"formula": "NaClO3", "space_group": "P2_13", "property": "relaxed structure and ground state", "method": {"name": "r²SCAN+D3", "program": "dft", "in_general": "The crystal is relaxed with density functional theory in a plane-wave PAW code, using r²SCAN+D3, with spin. That is r²SCAN, a meta-GGA functional, with the D3(BJ) correction for dispersion forces. DFT starts from a learned potential's guess (PET-MAD or PET-OMat) where that lies near the starting structure, and from the starting structure too where the guess goes far. A few collinear magnetic orders are tried wherever a moment survives, and the relaxation keeps the starting symmetry unless such an order lowers it. All this is at 0 K, for perfectly ordered crystals, without zero-point energy, spin–orbit coupling or a Hubbard U. D3 adds an attraction between pairs of atoms, whose strength goes by their elements and their numbers of neighbours. It is used with Becke–Johnson damping and without its three-body term. D4 has one, but its pair terms differ too, since they depend on charges and have other fitted numbers. In the binding between layers, chains or molecules, that difference outweighed the triples in about half of 38 crystals that we compared. For some elements the pairs' strength can change abruptly with the number of neighbours, which put steps of up to 75 meV per atom in the energies of their measured crystals as we scaled the cells. Such steps turned up with Cr, Mn, Fe, Co, Ni, Ge, Mo, Tc, Ru, Pd, In, Sn, W, Re, Tl and Pb, though seldom with some of them."}, "structure": {"cell": {"a": 6.488}, "sites": [["Na", "4a", 0.0697, 0.0697, 0.0697], ["Cl", "4a", 0.4144, 0.4144, 0.4144], ["O", "12b", 0.0006, 0.2009, 0.4059]], "relaxed_in": "r²SCAN+D3", "starting_structure": "a measured one from the Crystallography Open Database", "before_relaxation": {"space_group": "P2_13", "cell": {"a": 6.57}, "sites": [["Na", "4a", 0.064, 0.064, 0.064], ["Cl", "4a", 0.417, 0.417, 0.417], ["O", "12b", 0, 0.197, 0.408]]}}, "values": {"volume_Å3_per_atom": 13.66, "density_g_per_cm3": 2.59, "formation_energy_eV_per_atom": -0.782, "band_gap_eV": 6.22, "least_direct_gap_eV": 6.22, "magnetic_order": "none"}, "measured": ["Measured at an unlisted temperature: a = 6.570 Å (Zeitschrift für Kristallographie 71, 517, 1929; COD 1010216). Cells that old were often given in kX units, and so may be 0.2% too short. The relaxed volume is 3.7% smaller. In the measured cell, the relaxed fractional coordinates put every atom within 0.07 Å of its measured place."], "notes_on_the_results": {"notes": ["Relaxed NaClO₃: space group P2_13, 20 atoms in the primitive cell, 13.66 Å³ per atom, 2.59 g/cm³", "Neighbours: Na has 6 O (3 at 2.38 and 3 at 2.44 Å) [NaO₆ octahedron, angles 84 to 105°]. Cl has 3 O at 1.49 Å. O has 1 Cl at 1.49 Å and 2 Na at 2.38 and 2.44 Å.", "Formation energy: −0.782 eV per atom, from bcc Na (space group Im-3m), Cl₂ molecules and O₂ molecules.", "Magnetism: no moments survive from a start with parallel spins.", "Band gap (r²SCAN+D3): 6.22 eV, direct, at a point near k = (0.4, 0, 0). Here k is in the reciprocal axes of the conventional cell."]}, "run_times": {"this_calculation": ["r²SCAN+D3 single point, 2 runs (20 atoms): 7 s (128 k-points) and 18 s (32 k-points, spin-polarised) on 4 vCPUs (AMD EPYC).", "r²SCAN+D3 relaxation (20 atoms, 32 k-points, 5 steps): 19 s on 4 vCPUs (AMD EPYC).", "r²SCAN+D3 single point with band energies, 2 runs (20 atoms, 32 k-points): 10 s (bands at 13 k-points) and 17 s (bands at 33 k-points) on 4 vCPUs (AMD EPYC).", "s-dftd3, D3 dispersion energies at several volumes (20 atoms): 1 s on 4 vCPUs (Intel Xeon).", "Together these used 4.8 vCPU-minutes."]}}